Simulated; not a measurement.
{"formula": "Rb2Na2CeO4", "space_group": "C2/m", "property": "effective masses", "method": {"name": "r²SCAN without spin–orbit coupling or phonons, as the bare bands' conductivity masses, averaged over each edge's carriers at 300 K", "program": "The DFT code and BoltzTraP2 26.3.1"}, "notes": ["A carrier's mass is the harmonic mean over directions.", "The distance to the next band is the least at one k-point, among the states within 0.1 eV of the edge.", "A density-of-states mass gives the effective density of states at 300 K, and can lie under the conductivity mass where a band isn't parabolic.", "Values are capped at 50 mₑ. A heavier mass is only rough, and the interpolation's noise can make it far too light.", "Coordinates of k are in the reciprocal axes of the conventional cell.", "The remaining notes are on the crystal's structure and ground state.", "The gap in r²SCAN is typically 20 to 30% too narrow, by our tests."], "caution": "Some of these results are doubtful; see the notes after them.", "values": {"electron_mass_mₑ": 43, "electron_masses_by_direction_mₑ": {"along b": 15, "at 5° from a": "over 50", "at 5° from the normal to the ab plane": "over 50"}, "electron_density_of_states_mass_mₑ": 23, "effective_density_of_conduction_states_at_300_K_per_cm3": 2.7e+21, "conduction_bottom_at": "zone-boundary point k = (0, 0, 0.5)", "distance_to_the_next_conduction_band_eV": 0.07, "hole_mass_mₑ": 11, "hole_masses_by_direction_mₑ": {"at 8° from the normal to the ab plane": 4.5, "along b": 26, "at 8° from a": 39}, "hole_density_of_states_mass_mₑ": 15, "effective_density_of_valence_states_at_300_K_per_cm3": 1.5e+21, "valence_top_at": "near k = (1, 0.13, −0.5)", "distance_to_the_next_valence_band_eV": 0.08}, "structure": {"cell": {"a": 13.012, "b": 3.7, "c": 9.13, "beta": 129.79}, "sites": [["Rb", "4i", 0.1697, 0, 0.7758], ["Na", "4i", 0.3507, 0, 0.6211], ["Ce", "2a", 0, 0, 0], ["O", "4i", 0.1985, 0, 0.2882], ["O", "4i", 0.439, 0, 0.0909]], "relaxed_in": "r²SCAN", "starting_structure": "a calculated one from the Alexandria database"}, "ground_state": {"method": "r²SCAN", "program": "dft", "energy_above_hull_meV_per_atom": 0, "magnetic_order": "none"}, "notes_on_the_results": {"notes": ["Electrons, whose edge lies at the zone-boundary point k = (0, 0, 0.5): 14.8 mₑ along b, 640 at 5° from a and 1900 at 5° from the normal to the ab plane, with a harmonic mean of 43.2. Their density-of-states mass, with all bands and valleys, is 22.6 mₑ. At the edge's own wavevector, the next band lies 0.18 eV higher. Among the states within 0.1 eV of the edge, that vertical distance falls to about 0.07 eV.", "HSE06 puts the conduction bottom at Γ, so the electrons' masses may differ from these.", "The conduction band may be cerium's 4f, which r²SCAN misplaces."], "on_the_method": {"known_error": "We have no test on bands as narrow as its electrons' and holes', whose masses depend strongly on the functional, and whose real carriers often hop as small polarons."}}, "run_times": {"this_property": ["r²SCAN single point with band energies, 3 runs (9 atoms, 60 k-points): from 7 s (bands at 2 k-points) to 8 s (bands at 12 k-points) on 4 vCPUs (AMD EPYC), summing to 23 s.", "r²SCAN single point with band energies, 3 runs (9 atoms, 60 k-points): from 6 s (bands at 296 k-points) to 10 s (bands at 320 k-points) on 16 vCPUs (AMD EPYC), summing to 25 s.", "BoltzTraP2, band interpolation and Boltzmann transport (9 atoms, 10 bands, 364 irreducible k-points): 9 s on 4 vCPUs (Intel Xeon).", "Together these used 8.8 vCPU-minutes."]}}